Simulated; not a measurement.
{"material": "amorphous Co₆₅B₂₅Fe₅P₅", "nominal_atomic_percent": {"B": 25.0, "Co": 65.0, "Fe": 5.0, "P": 5.0}, "how_its_cells_were_made": "The learned potential PET-OMat-S 1.0 cooled 4 melts of about 100 atoms (starting temperature 2400 to 2700 K) at 67 to 74 K/ps, with its pressure corrected to DFT's, to 45% of their starting temperature, and then to 300 K in a few ps. VASP, in r²SCAN at one k-point, with collinear spin from a ferromagnetic start, then relaxed each glass's atoms and volume at 0 K. So fast a quench leaves more disorder than a real glass has, and the composition may really crystallise or unmix.", "cell": "Number 3 of 4. One cell's values scatter about the glass's.", "atoms_in_the_cell": {"B": 25, "Co": 64, "Fe": 5, "P": 5}, "structure": {"method": "A learned potential's quench, relaxed in r²SCAN by VASP.", "cubic_cell_side_angstrom": 9.794, "positions_angstrom": {"B": [[6.94, 5.53, 0.77], [0.7, 5.42, 8.46], [3.99, 9.39, 6.11], [5.76, 2.72, 1.34], [6.35, 0.79, 3.77], [0.77, 2.41, 7.34], [7.99, 7.3, 8.28], [0.28, 8.9, 6.91], [2.96, 2.23, 4.63], [3.2, 0.95, 8.57], [4.74, 9.67, 3.77], [1.27, 8.33, 8.23], [7.65, 7.94, 4.5], [2.1, 1.37, 0.04], [5.73, 3.11, 5.42], [3.19, 4.34, 2.34], [2.09, 8.1, 3.72], [6.27, 9.04, 0.89], [7.88, 3.56, 8.49], [0.35, 0.85, 4.3], [4.69, 3.17, 8.17], [6.57, 7.27, 7.07], [9.64, 6.08, 3.21], [4.47, 7.52, 8.87], [9.55, 8.68, 1.04]], "Co": [[2.61, 4.15, 4.39], [6.46, 2.85, 3.19], [1.7, 9.18, 0.43], [1.58, 2.05, 3.05], [6.23, 6.7, 5.15], [6.4, 8.73, 8.52], [1.12, 0.63, 8.2], [2.69, 1.13, 6.53], [8.71, 7.77, 2.77], [3.16, 8.9, 8.06], [4.3, 2.18, 0.12], [5.41, 0.78, 1.99], [8.86, 1.86, 3.0], [8.11, 8.39, 6.47], [4.67, 7.49, 6.92], [0.19, 6.84, 7.0], [2.2, 8.17, 6.1], [6.0, 9.21, 5.5], [0.31, 7.12, 9.55], [0.24, 3.56, 9.11], [2.54, 2.84, 8.38], [6.27, 8.49, 3.01], [5.49, 4.96, 6.85], [3.96, 5.05, 8.83], [0.66, 9.53, 2.68], [1.55, 4.41, 6.94], [8.65, 1.74, 8.42], [7.71, 7.5, 0.57], [4.95, 4.58, 4.21], [1.02, 2.45, 5.31], [2.24, 3.1, 1.0], [7.77, 5.66, 6.91], [3.16, 6.23, 2.77], [4.45, 9.4, 0.1], [2.99, 7.26, 0.4], [8.92, 9.15, 8.85], [1.83, 5.28, 0.37], [3.56, 8.72, 2.32], [7.94, 0.11, 1.59], [8.93, 3.5, 6.68], [0.26, 8.5, 4.87], [4.73, 1.41, 5.01], [4.02, 2.68, 2.78], [1.45, 6.39, 4.58], [6.51, 2.76, 7.29], [7.2, 4.36, 5.11], [5.15, 4.72, 1.69], [3.9, 3.25, 6.32], [2.39, 6.59, 8.01], [4.91, 0.93, 7.56], [6.11, 6.28, 8.76], [7.16, 5.86, 2.82], [1.25, 4.75, 2.67], [1.17, 7.24, 2.05], [8.44, 5.39, 9.04], [4.03, 7.93, 4.58], [7.28, 1.82, 5.24], [6.11, 3.94, 9.39], [8.75, 4.14, 3.42], [0.09, 1.24, 0.67], [9.11, 5.51, 1.39], [8.74, 6.34, 4.9], [2.52, 0.19, 4.35], [8.21, 9.75, 4.12]], "Fe": [[6.6, 1.24, 9.6], [5.26, 7.12, 1.03], [7.8, 3.25, 1.0], [9.31, 0.89, 6.24], [3.43, 5.78, 5.92]], "P": [[7.14, 0.59, 7.18], [5.16, 6.58, 3.24], [0.14, 3.27, 1.62], [0.36, 4.55, 5.07], [3.0, 0.93, 1.79]]}}, "density": {"method": "The volume that VASP's r²SCAN gave after the learned potential's quench.", "known_error": "Against 31 measured amorphous metals it was 3% high on average, and its root-mean-square error in a change was 9%.", "g_per_cm3": 7.91}}